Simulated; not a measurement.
{"material": "Al₃Sc(111) on SnO₂(110) (rutile structure)", "family": "metal films on ceramics with which they would react", "design": {"metal": "Al3Sc(111)", "substrate": "SnO2(110)"}, "interface": "Al₃Sc(111) on SnO₂(110) (rutile structure)", "metal_structure": "L1₂", "model": "A clean film on a clean face, at 0 K. It is strained to a common cell with at least six of its atoms to a layer, and never to a smaller one or a multiple of that, even where the two lattices match, so it usually meets the face at many different sites. The work of adhesion is the work to part them, or twice the metal's surface energy if that is less. The contact angle follows from it by the Young–Dupré equation.", "method": "r²SCAN+rVV10 with PAW at 450 eV, in the DFT code. The learned potential PET-MAD searched for the face's reconstruction and the film's placing, and DFT relaxed the lowest that it found, with the ceramic's lower half held and the film's outer layers rigid. There is no dipole correction. Each material's crystal and surface energy, and an insulator's band edges, were calculated once beforehand, and aren't among this design's timed runs.", "check_against_measurements": {"summary": "This method failed its check. On 45 pairs that would react, changes in the work of adhesion were 1.3 J/m² from those of liquid drops, mostly read at second hand, where 0.45 was allowed and predicting none gives 0.94. Under half of the large changes had the right sign. The drops' works were divided by 0.78, for temperature. A real drop lies on the products of its reaction, while this film lies on the unreacted crystal. The angle was not scored, and the height and any barrier are unchecked.", "properties": {}}, "warnings": ["To fit the cell, the film is strained by over 7% in one direction, far more than a thick film would hold. The work to part is that strained film's, while the metal's surface energy, which sets the contact angle and caps the work of adhesion, is the unstrained one.", "A barrier below about 1 eV may be no barrier at all, since r²SCAN's Fermi level stops near its own conduction edge, which lies up to 0.8 eV below HSE06's.", "The film is perfectly ordered, and none of its elements is let gather at a face. Its contact angle is only formal."], "caution": "Some of these results are doubtful; see the notes after them.", "work_of_adhesion_J_per_m2": 1.96, "work_to_part_J_per_m2": 1.96, "work_to_part_before_sides_relax_J_per_m2": 4.02, "work_to_part_by_PET_MAD_J_per_m2": 1.72, "given_back_as_sides_relax_J_per_m2": {"film": 0.24, "ceramic": 1.82}, "contact_angle_degrees": 72, "metal_surface_energy_J_per_m2": 1.5, "ceramic_surface_energy_mean_of_both_faces_J_per_m2": 1.61, "first_layer_above_highest_ceramic_atom_angstrom": 1.04, "first_layer_to_nearest_ceramic_atom": {"Al–O": {"least_angstrom": 1.79, "mean_angstrom": 2.51, "film_atoms": 15, "film_atoms_near_the_least": 7, "near_means_within_angstrom": 0.35}, "Al–Sn": {"least_angstrom": 2.9, "mean_angstrom": 3.28, "film_atoms": 15, "film_atoms_near_the_least": 7, "near_means_within_angstrom": 0.35}, "Sc–O": {"least_angstrom": 2.08, "mean_angstrom": 2.49, "film_atoms": 5, "film_atoms_near_the_least": 4, "near_means_within_angstrom": 0.35}, "Sc–Sn": {"least_angstrom": 3.08, "mean_angstrom": 3.26, "film_atoms": 5, "film_atoms_near_the_least": 4, "near_means_within_angstrom": 0.35}}, "in_the_top_angstrom_of_a_cell_of_the_bare_face": "1 O", "area_angstrom2": 128.8, "film_principal_strains": [-0.0251, -0.0835], "angle_as_laid_between_film_shortest_in_plane_bond_and_face_shortest_repeat_degrees": 14.7, "k_mesh": [3, 2, 1], "electron_barrier_with_HSE06_edges_eV": -0.53, "ceramic_HSE06_gap_on_its_mesh_eV": 2.92, "barrier_range_over_the_middle_atoms_eV": 1.24, "barrier_definition": "The bulk's HSE06 conduction edge, lined up on the electrostatic potential at the slab's middle atoms, less the slab's r²SCAN+rVV10 Fermi level. The range is the span of those atoms' line-ups. That span is between single sites of a thin, relaxed slab, and isn't the mean's error. In 173 test designs the innermost atoms alone moved the mean by at most about 0.25 eV.", "bulk_HSE06_and_r2SCAN_edges_seconds_on_16_CPUs": 33, "crystals": ["Al₃Sc is indexed in Pm-3m, with a = 4.079 Å, as DFT relaxed it. It started from the Materials Project's entry mp-2121, which PET-MAD relaxed first."], "structure_relaxed_by_PET_MAD": {"cell_angstrom": [[-6.712, 6.395, 0.0], [-6.712, -12.79, 0.0], [0.0, 0.0, 29.217]], "elements": ["O", "O", "O", "O", "O", "O", "Sn", "Sn", "Sn", "Sn", "Sn", "Sn", "Sn", "Sn", "Sn", "Sn", "Sn", "Sn", "O", "O", "O", "O", "O", "O", "O", "O", "O", "O", "O", "O", "O", "O", "O", "O", "O", "O", "O", "O", "O", "O", "O", "O", "Sn", "Sn", "Sn", "Sn", "Sn", "Sn", "Sn", "Sn", "Sn", "Sn", "Sn", "Sn", "O", "O", "O", "O", "O", "O", "O", "O", "O", "O", "O", "O", "O", "O", "O", "O", "O", "O", "O", "O", "O", "O", "O", "O", "Sn", "Sn", "Sn", "Sn", "Sn", "Sn", "Sn", "Sn", "Sn", "Sn", "Sn", "Sn", "O", "O", "O", "O", "O", "O", "O", "O", "O", "O", "O", "O", "O", "O", "O", "O", "O", "O", "Al", "Al", "Al", "Al", "Al", "Al", "Al", "Al", "Al", "Al", "Al", "Al", "Al", "Al", "Al", "Sc", "Sc", "Sc", "Sc", "Sc", "Al", "Al", "Al", "Al", "Al", "Al", "Al", "Al", "Al", "Al", "Al", "Al", "Al", "Al", "Al", "Sc", "Sc", "Sc", "Sc", "Sc", "Al", "Al", "Al", "Al", "Al", "Al", "Al", "Al", "Al", "Al", "Al", "Al", "Al", "Al", "Al", "Sc", "Sc", "Sc", "Sc", "Sc", "Al", "Al", "Al", "Al", "Al", "Al", "Al", "Al", "Al", "Al", "Al", "Al", "Al", "Al", "Al", "Sc", "Sc", "Sc", "Sc", "Sc"], "positions_angstrom": [[-3.357, 3.197, 5.5], [-10.069, -6.395, 5.5], [-10.069, -3.197, 5.5], [-3.357, -0.0, 5.5], [-3.357, -6.395, 5.5], [-3.357, -3.197, 5.5], [-6.712, -9.592, 6.886], [-6.712, -6.395, 6.886], [-6.712, -3.198, 6.886], [-0.0, -0.0, 6.886], [-6.712, -0.0, 6.886], [-6.712, 3.197, 6.886], [-10.068, -7.994, 6.672], [-10.068, -4.796, 6.672], [-10.068, -1.599, 6.672], [-3.356, 1.599, 6.672], [-3.356, -4.796, 6.672], [-3.356, -1.599, 6.672], [-5.468, 4.796, 6.657], [-12.18, -4.796, 6.657], [-5.468, -7.994, 6.657], [-5.468, 1.598, 6.657], [-5.468, -4.796, 6.657], [-5.468, -1.599, 6.657], [-7.956, -7.994, 6.657], [-7.956, -4.796, 6.657], [-7.956, -1.599, 6.657], [-7.956, -11.191, 6.657], [-7.956, 1.598, 6.657], [-1.244, -1.599, 6.657], [-10.067, -9.592, 8.12], [-10.067, -6.395, 8.12], [-10.067, -3.198, 8.12], [-3.355, -0.0, 8.12], [-10.067, -0.0, 8.12], [-3.355, -3.198, 8.12], [-6.712, -9.592, 8.879], [-6.712, -6.395, 8.879], [-6.712, -3.197, 8.879], [-0.0, -0.0, 8.879], [-6.712, -0.0, 8.879], [-6.712, 3.197, 8.879], [-3.356, 3.197, 10.178], [-10.068, -6.395, 10.178], [-10.068, -3.197, 10.178], [-3.356, 0.0, 10.178], [-3.356, -6.395, 10.178], [-3.356, -3.197, 10.178], [-6.712, -7.994, 10.178], [-6.712, -4.796, 10.178], [-6.712, -1.599, 10.178], [-6.712, -11.191, 10.178], [-6.712, 1.599, 10.178], [-6.712, 4.796, 10.178], [-8.764, -7.994, 10.178], [-8.764, -4.796, 10.178], [-8.764, -1.599, 10.178], [-2.052, 1.599, 10.178], [-8.764, 1.599, 10.178], [-2.052, -1.599, 10.178], [-11.371, -7.994, 10.178], [-11.371, -4.796, 10.178], [-4.66, -7.994, 10.178], [-4.66, 1.599, 10.178], [-4.66, -4.796, 10.178], [-4.66, -1.599, 10.178], [-6.7, -9.561, 11.516], [-6.697, -6.385, 11.566], [-6.684, -3.204, 11.534], [0.001, -0.008, 11.519], [-6.683, -0.003, 11.521], [-6.723, 3.199, 11.512], [-3.353, 3.134, 12.28], [-10.021, -6.39, 12.218], [-10.071, -3.251, 12.213], [-3.452, 0.102, 12.246], [-3.476, -6.434, 12.222], [-3.422, -3.236, 12.302], [-6.744, -9.609, 13.582], [-6.667, -6.37, 13.647], [-6.739, -3.151, 13.604], [-0.014, 0.009, 13.64], [-6.78, 0.026, 13.592], [-6.802, 3.253, 13.566], [-10.131, -7.998, 13.406], [-10.041, -4.816, 13.472], [-10.14, -1.667, 13.406], [-3.266, 1.604, 13.69], [-3.33, -4.892, 13.474], [-3.44, -1.538, 13.326], [-5.438, 4.824, 13.385], [-12.05, -4.778, 13.559], [-5.422, -8.049, 13.532], [-5.415, 1.667, 13.753], [-5.312, -4.717, 13.751], [-5.421, -1.546, 13.507], [-8.094, -7.975, 13.772], [-8.028, -4.749, 13.542], [-8.125, -1.603, 13.481], [-7.982, -11.175, 13.274], [-8.072, 1.586, 13.273], [-1.459, -1.563, 13.531], [-3.618, 3.444, 14.935], [-9.942, -6.377, 14.87], [-10.149, -3.238, 14.948], [-3.495, -1.472, 15.433], [-3.42, -6.64, 14.908], [-2.879, -4.174, 15.422], [-3.362, -5.672, 16.47], [-4.679, -0.478, 16.57], [-7.326, -9.446, 16.521], [-8.634, -4.326, 16.768], [-12.736, -8.149, 16.48], [-7.977, 2.652, 16.34], [-9.388, -11.464, 16.6], [-5.483, -7.571, 16.636], [-6.736, -2.517, 16.491], [-10.824, -6.288, 16.49], [-7.277, 0.089, 16.458], [-1.923, -1.114, 16.399], [-11.396, -3.658, 16.365], [-6.107, -5.044, 16.479], [-10.091, -8.858, 16.66], [-4.055, -3.088, 16.766], [-5.315, 2.058, 15.952], [-8.16, -6.891, 16.279], [-9.399, -1.787, 16.569], [-6.721, -11.995, 16.654], [-5.616, -3.542, 19.018], [-6.868, 1.587, 18.798], [-9.598, -7.334, 18.888], [-4.244, -8.624, 18.935], [-8.28, -12.465, 18.988], [-3.558, -1.559, 18.98], [-11.654, -9.3, 18.845], [-7.576, -5.451, 18.954], [-8.883, -0.31, 18.915], [-6.25, -10.523, 18.96], [-2.86, -4.159, 18.997], [-4.242, 0.98, 18.938], [-6.928, -7.964, 18.918], [-8.263, -2.874, 18.989], [-12.311, -6.729, 18.97], [-6.227, -0.99, 18.988], [-0.917, -2.241, 18.914], [-10.299, -4.784, 18.951], [-4.85, -6.052, 18.958], [-8.927, -9.905, 18.992], [-2.42, -2.664, 21.362], [-10.474, -10.337, 21.362], [-6.447, -6.5, 21.362], [-7.789, -1.384, 21.362], [-11.816, -5.222, 21.362], [-4.433, -4.582, 21.362], [-5.776, 0.534, 21.362], [-8.46, -8.419, 21.362], [-9.803, -3.303, 21.362], [-7.118, -13.535, 21.362], [-5.104, -2.024, 21.362], [-6.447, 3.092, 21.362], [-9.132, -5.861, 21.362], [-3.762, -7.14, 21.362], [-7.789, -10.977, 21.362], [-8.46, 1.173, 21.362], [-3.091, -0.106, 21.362], [-5.776, -9.058, 21.362], [-7.118, -3.942, 21.362], [-11.145, -7.779, 21.362], [-3.315, -5.648, 23.717], [-4.657, -0.532, 23.717], [-7.342, -9.485, 23.717], [-8.684, -4.369, 23.717], [-12.711, -8.206, 23.717], [-8.013, 2.666, 23.717], [-9.355, -11.403, 23.717], [-5.328, -7.566, 23.717], [-6.671, -2.45, 23.717], [-10.698, -6.287, 23.717], [-7.342, 0.108, 23.717], [-1.972, -1.171, 23.717], [-11.369, -3.729, 23.717], [-5.999, -5.008, 23.717], [-10.026, -8.845, 23.717], [-3.986, -3.09, 23.717], [-5.328, 2.026, 23.717], [-8.013, -6.927, 23.717], [-9.355, -1.811, 23.717], [-6.671, -12.043, 23.717]]}, "structure_relaxed_by_DFT": {"cell_angstrom": [[-6.712, 6.395, 0.0], [-6.712, -12.79, 0.0], [0.0, 0.0, 29.217]], "elements": ["O", "O", "O", "O", "O", "O", "Sn", "Sn", "Sn", "Sn", "Sn", "Sn", "Sn", "Sn", "Sn", "Sn", "Sn", "Sn", "O", "O", "O", "O", "O", "O", "O", "O", "O", "O", "O", "O", "O", "O", "O", "O", "O", "O", "O", "O", "O", "O", "O", "O", "Sn", "Sn", "Sn", "Sn", "Sn", "Sn", "Sn", "Sn", "Sn", "Sn", "Sn", "Sn", "O", "O", "O", "O", "O", "O", "O", "O", "O", "O", "O", "O", "O", "O", "O", "O", "O", "O", "O", "O", "O", "O", "O", "O", "Sn", "Sn", "Sn", "Sn", "Sn", "Sn", "Sn", "Sn", "Sn", "Sn", "Sn", "Sn", "O", "O", "O", "O", "O", "O", "O", "O", "O", "O", "O", "O", "O", "O", "O", "O", "O", "O", "Al", "Al", "Al", "Al", "Al", "Al", "Al", "Al", "Al", "Al", "Al", "Al", "Al", "Al", "Al", "Sc", "Sc", "Sc", "Sc", "Sc", "Al", "Al", "Al", "Al", "Al", "Al", "Al", "Al", "Al", "Al", "Al", "Al", "Al", "Al", "Al", "Sc", "Sc", "Sc", "Sc", "Sc", "Al", "Al", "Al", "Al", "Al", "Al", "Al", "Al", "Al", "Al", "Al", "Al", "Al", "Al", "Al", "Sc", "Sc", "Sc", "Sc", "Sc", "Al", "Al", "Al", "Al", "Al", "Al", "Al", "Al", "Al", "Al", "Al", "Al", "Al", "Al", "Al", "Sc", "Sc", "Sc", "Sc", "Sc"], "positions_angstrom": [[-3.357, 3.197, 5.5], [-10.069, -6.395, 5.5], [-10.069, -3.197, 5.5], [-3.357, 0.0, 5.5], [-3.357, -6.395, 5.5], [-3.357, -3.197, 5.5], [-6.712, -9.592, 6.886], [-6.712, -6.395, 6.886], [-6.712, -3.198, 6.886], [-0.0, -0.0, 6.886], [-6.712, -0.0, 6.886], [-6.712, 3.197, 6.886], [-10.068, -7.994, 6.672], [-10.068, -4.796, 6.672], [-10.068, -1.599, 6.672], [-3.356, 1.599, 6.672], [-3.356, -4.796, 6.672], [-3.356, -1.599, 6.672], [-5.468, 4.796, 6.657], [-12.18, -4.796, 6.657], [-5.468, -7.994, 6.657], [-5.468, 1.598, 6.657], [-5.468, -4.796, 6.657], [-5.468, -1.599, 6.657], [-7.956, -7.994, 6.657], [-7.956, -4.796, 6.657], [-7.956, -1.599, 6.657], [-7.956, -11.191, 6.657], [-7.956, 1.598, 6.657], [-1.244, -1.599, 6.657], [-10.067, -9.592, 8.12], [-10.067, -6.395, 8.12], [-10.067, -3.198, 8.12], [-3.355, -0.0, 8.12], [-10.067, -0.0, 8.12], [-3.355, -3.198, 8.12], [-6.712, -9.592, 8.879], [-6.712, -6.395, 8.879], [-6.712, -3.197, 8.879], [-0.0, 0.0, 8.879], [-6.712, 0.0, 8.879], [-6.712, 3.197, 8.879], [-3.356, 3.197, 10.178], [-10.068, -6.395, 10.178], [-10.068, -3.197, 10.178], [-3.356, 0.0, 10.178], [-3.356, -6.395, 10.178], [-3.356, -3.197, 10.178], [-6.712, -7.994, 10.178], [-6.712, -4.796, 10.178], [-6.712, -1.599, 10.178], [-6.712, -11.191, 10.178], [-6.712, 1.599, 10.178], [-6.712, 4.796, 10.178], [-8.764, -7.994, 10.178], [-8.764, -4.796, 10.178], [-8.764, -1.599, 10.178], [-2.052, 1.599, 10.178], [-8.764, 1.599, 10.178], [-2.052, -1.599, 10.178], [-11.371, -7.994, 10.178], [-11.371, -4.796, 10.178], [-4.66, -7.994, 10.178], [-4.66, 1.599, 10.178], [-4.66, -4.796, 10.178], [-4.66, -1.599, 10.178], [-6.699, -9.564, 11.487], [-6.705, -6.386, 11.54], [-6.688, -3.199, 11.511], [-0.006, -0.007, 11.5], [-6.692, 0.003, 11.508], [-6.724, 3.197, 11.485], [-3.336, 3.132, 12.265], [-10.002, -6.393, 12.21], [-10.079, -3.245, 12.198], [-3.428, 0.092, 12.211], [-3.452, -6.422, 12.209], [-3.413, -3.218, 12.283], [-6.729, -9.613, 13.557], [-6.678, -6.358, 13.639], [-6.726, -3.141, 13.605], [0.009, 0.002, 13.655], [-6.785, 0.028, 13.612], [-6.777, 3.246, 13.547], [-10.112, -8.007, 13.403], [-10.035, -4.814, 13.47], [-10.142, -1.655, 13.386], [-3.267, 1.588, 13.686], [-3.324, -4.872, 13.466], [-3.428, -1.521, 13.337], [-5.412, 4.81, 13.328], [-12.038, -4.78, 13.52], [-5.422, -8.033, 13.506], [-5.424, 1.666, 13.759], [-5.307, -4.722, 13.664], [-5.415, -1.538, 13.473], [-8.078, -7.993, 13.746], [-8.033, -4.728, 13.506], [-8.131, -1.61, 13.463], [-7.97, -11.173, 13.301], [-8.07, 1.598, 13.269], [-1.45, -1.592, 13.543], [-3.618, 3.444, 14.936], [-9.919, -6.382, 14.87], [-10.189, -3.202, 14.926], [-3.504, -1.486, 15.474], [-3.392, -6.632, 14.911], [-2.86, -4.162, 15.446], [-3.367, -5.665, 16.478], [-4.654, -0.47, 16.59], [-7.319, -9.434, 16.555], [-8.598, -4.334, 16.832], [-12.768, -8.149, 16.51], [-7.974, 2.635, 16.378], [-9.38, -11.46, 16.63], [-5.484, -7.596, 16.712], [-6.74, -2.525, 16.513], [-10.853, -6.282, 16.456], [-7.254, 0.068, 16.472], [-1.954, -1.098, 16.449], [-11.401, -3.683, 16.343], [-6.087, -5.056, 16.535], [-10.081, -8.85, 16.642], [-4.066, -3.086, 16.757], [-5.308, 2.057, 16.009], [-8.162, -6.89, 16.288], [-9.382, -1.798, 16.457], [-6.728, -11.981, 16.682], [-5.629, -3.555, 19.023], [-6.871, 1.585, 18.823], [-9.615, -7.335, 18.871], [-4.238, -8.636, 18.928], [-8.293, -12.467, 19.015], [-3.56, -1.557, 19.003], [-11.659, -9.294, 18.846], [-7.578, -5.458, 18.988], [-8.889, -0.311, 18.882], [-6.25, -10.52, 18.974], [-2.871, -4.172, 18.997], [-4.236, 0.979, 18.952], [-6.926, -7.977, 18.963], [-8.271, -2.869, 19.0], [-12.324, -6.724, 18.983], [-6.227, -0.997, 18.965], [-0.926, -2.249, 18.898], [-10.3, -4.8, 18.942], [-4.852, -6.067, 18.955], [-8.937, -9.905, 18.984], [-2.432, -2.673, 21.373], [-10.487, -10.347, 21.373], [-6.46, -6.51, 21.373], [-7.802, -1.394, 21.373], [-11.829, -5.231, 21.373], [-4.446, -4.591, 21.373], [-5.788, 0.525, 21.373], [-8.473, -8.428, 21.373], [-9.815, -3.312, 21.373], [-7.131, -13.544, 21.373], [-5.117, -2.033, 21.373], [-6.46, 3.083, 21.373], [-9.144, -5.87, 21.373], [-3.775, -7.149, 21.373], [-7.802, -10.986, 21.373], [-8.473, 1.164, 21.373], [-3.104, -0.115, 21.373], [-5.788, -9.068, 21.373], [-7.131, -3.952, 21.373], [-11.158, -7.789, 21.373], [-3.327, -5.657, 23.728], [-4.67, -0.541, 23.728], [-7.354, -9.494, 23.728], [-8.697, -4.378, 23.728], [-12.724, -8.215, 23.728], [-8.026, 2.656, 23.728], [-9.368, -11.412, 23.728], [-5.341, -7.576, 23.728], [-6.683, -2.46, 23.728], [-10.71, -6.297, 23.728], [-7.354, 0.098, 23.728], [-1.985, -1.181, 23.728], [-11.382, -3.739, 23.728], [-6.012, -5.018, 23.728], [-10.039, -8.854, 23.728], [-3.998, -3.099, 23.728], [-5.341, 2.017, 23.728], [-8.025, -6.936, 23.728], [-9.368, -1.82, 23.728], [-6.683, -12.052, 23.728]]}, "notes_on_the_results": {"known_limit": "The work to part is the strained film's, while the metal's surface energy is the unstrained one. The contact angle, the cap on the work of adhesion and any interface energy therefore mix the two, and may be biased where the strain changes the film's area by over 5%, as it does in this cell. The size of that bias wasn't calculated. The size of a negative barrier is unsure. Such a value says only that this method finds no barrier, with r²SCAN+rVV10's Fermi level above even HSE06's bulk conduction edge. Electrons can then enter the ceramic and bend its bands over 1 to 3 nm, so the value depends on the depth at which it's read, which here is the middle of a thin slab. On TiO₂ and titanates, and less so on NaTaO₃ and WO₃, a negative value may come more from the line-up than from bending, as it depends on which atoms place the edge. Which atoms place the edge correctly wasn't established.", "warnings": ["The ceramic's top, from which the height is taken, is at its highest O, and 0.62 Å above the bare face's. Of the atoms in its outer 1 Å, 2 of 6 O have risen by 0.59 to 0.62 Å. The rest have kept their heights within 0.1 Å.", "By PET-MAD's energies of known phases, these two would react, by 1.20 eV an atom. This is their contact before any new phase has grown."]}, "run_times": ["search of a film's placings with PET-MAD (188 atoms): 188 s on 16 vCPUs (AMD EPYC).", "r²SCAN+rVV10 relaxation of a slab, 6 runs (80 to 188 atoms): 84 to 4,455 s each on 16 vCPUs (AMD EPYC, Intel Xeon).", "r²SCAN+rVV10 levels of a slab (188 atoms): 185 s on 16 vCPUs (Intel Xeon)."]}